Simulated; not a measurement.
{"formula": "LaRu", "space_group": "P6_3/mmc", "property": "plasma frequency and Fermi velocity", "method": {"name": "r²SCAN", "program": "The DFT code and BoltzTraP2 26.3.1", "known_error": "In our tests on 28 metals, its plasma frequencies missed the measured ones by 13% in the median and were mostly too high, most of all in the magnets Fe and FeSn, at 1.7 and 2.6 times the measured."}, "notes": ["BoltzTraP2 interpolated the bands from 400 irreducible k-points. The sums over the Fermi surface are at 300 K, without spin–orbit coupling. The plasma frequency is Drude's, unscreened. All electrons are taken to have one mean free path λ, which isn't calculated. Correlations that make electrons heavier are left out."], "values": {"plasma_frequency_eV": 5.02, "rms_fermi_velocity_1e5_m_per_s": 7.4, "resistivity_times_mean_free_path_1e-16_ohm_m2": 15.5, "lowest_plasma_frequency_eV": 3.12, "highest_plasma_frequency_eV": 7.5, "resistivity_times_mean_free_path_along_best_axis_1e-16_ohm_m2": 7.74, "resistivity_times_mean_free_path_along_worst_axis_1e-16_ohm_m2": 31.3}, "structure": {"cell": {"a": 4.934, "c": 4.835}, "sites": [["La", "2c", "1/3", "2/3", 0.25], ["Ru", "2a", 0, 0, 0]], "relaxed_in": "r²SCAN", "starting_structure": "a calculated one from the Open Quantum Materials Database"}, "ground_state": {"method": "r²SCAN", "program": "dft", "energy_above_hull_meV_per_atom": 0, "magnetic_order": "none"}, "notes_on_the_results": {"notes": ["The plasma frequency is 3.12 eV in the ab plane and 7.50 along c, with a root mean square of 5.02. On their own k-mesh, these sums have 0.45 states per eV and atom at the Fermi level.", "The resistivity times λ is 31.3 × 10⁻¹⁶ Ω m² in the ab plane and 7.74 along c, with a harmonic mean of 15.5."]}, "run_times": {"this_property": ["r²SCAN single point with band energies, 5 runs (4 atoms, 8×8×8 k-mesh): from 11 s (bands at 84 k-points) to 16 s (bands at 320 k-points) on 4 vCPUs (AMD EPYC), summing to 66 s.", "BoltzTraP2, band interpolation and Boltzmann transport, 3 runs (4 atoms, 3 bands): from 6 s (168 irreducible k-points) to 8 s (400 irreducible k-points) on 4 vCPUs (AMD EPYC), summing to 21 s.", "Together these used 5.8 vCPU-minutes."]}}